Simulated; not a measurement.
{"formula": "Co3NiRh4", "space_group": "I4/mmm", "property": "optical response and colour of a metal", "method": {"name": "r²SCAN", "program": "dft", "known_error": "In our tests on 21 metals, its reflectance near 633 nm missed the measured one by 4 percentage points in the median, but by 19 to 28 in copper, TiN and AuAl₂, and in an earlier test by 38 in VN."}, "notes": ["The spectrum is that of independent particles, without local fields or spin–orbit coupling. The free electrons' damping isn't calculated, but taken as 0.1 eV. The transitions between bands are smeared by 0.1 eV, and their lifetimes, which would smooth peaks and dips, are left out.", "A reflectance is a flat surface's at normal incidence, and the colour is that of its mirror reflection in daylight. They and ε are means over polarisations. The film is free-standing and has that mean ε, and the sunlight is AM1.5G. The sphere is far smaller than the wavelength, and a value for a range is a mean over photon energy.", "These are the figures of the magnetic order that is given, and can change much with that order. The plasma energy and colour can be far off if the moments are false.", "The lowest plasmon is taken as the first energy at which ε₁ rises through zero with an ε₂ under 2, or under 5 if that zero is sharp.", "The remaining notes are on the crystal's structure and ground state.", "r²SCAN puts the magnetic metals Cr, Fe and Co too low in energy beside many of their compounds, so one that has been made can seem unstable, most of all where that element is among its competing phases.", "r²SCAN can give a metal moments that are too large, or that the real one lacks, and can choose the wrong order."], "caution": "The crystal's structure or ground state is in some doubt; see the notes after the results.", "structure": {"cell": {"a": 3.8, "c": 14.034}, "sites": [["Co", "2a", 0, 0, 0], ["Co", "4e", 0, 0, 0.2503], ["Ni", "2b", 0, 0, 0.5], ["Rh", "8g", 0, 0.5, 0.1244]], "relaxed_in": "r²SCAN", "starting_structure": "a calculated one from the Alexandria database"}, "values": {"unscreened_plasma_energy_of_free_electrons_eV": 6.87, "least_unscreened_plasma_energy_over_polarisations_eV": 6.48, "polarisation_of_plasmon_and_onset": "none, as they are those of the mean ε", "lowest_plasmon_eV": null, "interband_onset_eV": null, "reflectance_percent": {"450 nm": 66, "550 nm": 68, "633 nm": 68, "650 nm": 68}, "permittivity_at_633_nm": {"ε1": -13, "ε2": 29}, "interband_ε2": {"0.5 eV": 70, "0.75 eV": 51, "1 eV": 43, "1.25 eV": 38, "1.5 eV": 35, "2 eV": 28, "3 eV": 16, "5 eV": 5.3}, "plasmonic_quality_−ε1/ε2_at_633_nm": 0.43, "colour_CIELAB": {"L*": 86, "a*": 1, "b*": 1, "C*": 1}, "sunlight_absorbed_by_an_opaque_piece_percent": 28, "daylight_through_a_10_nm_film_percent": 15, "width_of_hyperbolic_range_eV": 0.0, "absorption_of_a_small_sphere_in_water_um2_per_um3": {"400 to 700 nm": 10, "700 to 1350 nm": 3.2}, "mean_interband_ε2_from_800_to_2500_nm": 45}, "ground_state": {"method": "r²SCAN", "program": "dft", "energy_above_hull_meV_per_atom": 36, "magnetic_order": "ferromagnetic"}, "notes_on_the_results": {"notes": ["The free electrons' plasma energy is 6.87 eV (7.1 across c and 6.5 along c). The mean ε₁ first rises through zero at 8.49 eV, but with an ε₂ of 2.1 that is too damped to count as a plasmon. With such a loss a zero counts only if its width is under a fifth of its energy, and this one's width is 3.87 eV. The mean ε has no plasmon up to 24 eV.", "The mean ε₂ of the transitions between bands is already over 1 at 0.3 eV, the lowest energy that is looked at, so no onset is given.", "The absorption of a small sphere of it in water has no strong, clear peak between 0.5 and 5 eV, but rises to 95 μm² per μm³ by 5 eV. The sphere's plasmon needs ε₁ near −3.5 and a small ε₂.", "The remaining notes are on the crystal's structure and ground state.", "The ground state leaves out spin–orbit coupling, which is strong on Rh, and can change or remove the moments, and with them the order and any gap."]}, "run_times": {"this_property": ["r²SCAN single point with independent-particle optics (8 atoms, 972 k-points, 486-point k-mesh for the optics, 148 bands, k·p interpolation between the k-points, spin-polarised): 5.5 min on 4 vCPUs (Intel Xeon)."]}}